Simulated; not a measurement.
{"formula": "Cu2CdSnS4", "space_group": "I-42m", "property": "surface energy and band edges", "of": {"face": "(1 1 2)", "terminations": ["Cu2CdSn, with S at 0.65 Å beneath it as cut", "2 S, with S at 0.13 Å beneath it as cut"]}, "method": {"name": "r²SCAN on a slab", "program": "dft"}, "notes": ["The cut breaks 3.8 Cu–S (2.31 Å), 1.9 Cd–S (2.54 Å) and 1.9 Sn–S (2.44 Å) bonds per nm², for the two new faces together.", "The slab's two sides differ, so its energy and stress are their means, and any pair of numbers is in the order of the terminations.", "The slab is bare and stoichiometric. A learned potential (PET-OMat) chose its cut.", "The values leave out spin–orbit coupling.", "The remaining notes are on the crystal's structure and ground state.", "The ground state's two gaps alone don't show whether spin–orbit coupling has inverted the bands.", "r²SCAN puts Cu's and Ag's filled d levels too high, so such a compound's gap is typically 0.6 to 1.1 eV too narrow, and can close."], "caution": "Some of these results are doubtful; see the notes after them.", "structure": {"cell": {"a": 5.583, "c": 10.879}, "sites": [["Cu", "4d", 0, 0.5, 0.25], ["Cd", "2a", 0, 0, 0], ["Sn", "2b", 0, 0, 0.5], ["S", "8i", 0.2415, 0.2415, 0.3603]], "relaxed_in": "r²SCAN", "starting_structure": "a calculated one from the Materials Project", "slab": {"atoms": 48, "thickness_A": 19.2, "surface_cell": {"a": 6.72, "b": 7.9, "gamma": 90.0}}}, "values": {"mean_surface_energy_J_per_m2": null, "ionisation_energy_eV": null, "electron_affinity_eV": null}, "ground_state": {"method": "r²SCAN", "program": "dft", "energy_above_hull_meV_per_atom": 6, "magnetic_order": "none"}, "notes_on_the_results": {"notes": ["As cut, the slab seems to have an electric field inside, from a polar cut or from charge that passes between its sides, and it wasn't relaxed. Another termination of this face needn't have one. Such a field tilts a slab's levels, and makes its energy depend on its thickness. So its figures are unreliable, and none is given as a value."], "on_the_method": {"known_error": "None applies, since it gives no value."}}, "run_times": {"this_property": ["The learned potential PET-OMat, first guess at the structure, which DFT may not use (8 atoms): 9 s on 4 vCPUs (AMD EPYC).", "The learned potential PET-OMat, screening and relaxations of candidate slabs, 4 runs (at most 128 atoms): from 30 s (1 face) to 4.9 min (13 faces) on 16 vCPUs, summing to 7.1 min.", "r²SCAN relaxation in a fixed cell, 8 runs (cell with vacuum): from 44 s (32 atoms, 16 k-points, 2 steps) to 28 min (72 atoms, 21 k-points, 5 steps) on 16 vCPUs, summing to 57 min.", "r²SCAN single point, 12 runs: from 29 s (24 atoms, 36 k-points, cell with vacuum) to 19 min (72 atoms, 40 k-points, cell with vacuum) on 16 vCPUs (AMD EPYC), summing to 48 min.", "r²SCAN single point, 7 runs: from 11 s (8 atoms, 252 k-points) to 62 s (8 atoms, 1,377 k-points) on 4 vCPUs (AMD EPYC), summing to 3.4 min.", "r²SCAN single point with band energies (32 atoms, 36 k-points, bands at 28 k-points, cell with vacuum): 78 s on 16 vCPUs (AMD EPYC).", "r²SCAN single point with band energies, 2 runs (8 atoms, bands at 1 k-point): 5 s (5×5×5 k-mesh) and 6 s (147 k-points) on 4 vCPUs (AMD EPYC).", "HSE06 single point with band energies (8 atoms, 5×5×5 k-mesh, bands at 1 k-point): 59 s on 16 vCPUs (AMD EPYC).", "HSE06 single point, 2 runs (24 atoms, 9 k-points, cell with vacuum): 2.1 to 3.8 min each on 16 vCPUs (AMD EPYC).", "HSE06 single point (48 atoms, 8 k-points, cell with vacuum): 65 min on 32 vCPUs (AMD EPYC).", "Together these used 67 vCPU-hours.", "These runs were for 4 cuts of its faces together."]}}